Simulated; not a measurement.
{"material": "P4₂/mnm TaO₂(100) on P-6m2 NbN(10-10)", "family": "joints between two conductors", "design": {"substrate": "NbN P-6m2", "film": "TaO2", "fit": 1}, "method": "One abrupt interface between two stoichiometric slabs in vacuum, at 0 K, with the film strained to the substrate. Indices are on the axes of each space group's standard setting. Each crystal was relaxed beforehand in r²SCAN+rVV10 in VASP. The learned potential PET-MAD ranked its faces and endings, and with D3 chose the arrangement, and but for magnetic metals and some other magnets set the film's thinning and inner displacements and each slab's far face, which DFT holds as they are. r²SCAN+rVV10 in our DFT code (PAW, 480 eV, dipole correction) relaxed up to 6 Å on each side of the interface, and the same atoms of each slab alone, for up to three pairs of endings. The values are those of the pair with the highest work of separation less the cost of its two cuts, which is the potential's less what the bare slabs gain in DFT.", "check_against_measurements": {"summary": "The works were compared with published values for 30 pairs. The 6 pairs of solid elements, whose values rest on estimated surface energies, were 0.27 J/m² off (root mean square), but the 24 of a metal on a carbide, nitride or boride, mostly measured as liquid drops and then raised by 28% (the median by which the solid metals' calculated surface energies exceed their liquids' measured surface tensions), were 1.3 J/m² too high on average, and their differences hardly beat predicting none (1.15 against 1.26 J/m²). The work functions of 41 faces, nearly all of elements, were 0.31 eV off, and 0.11 eV too low on average. Works between other compounds, and the distance, are unchecked. About a fifth of the library was added after this comparison: most of its magnets, ordered alloys and semimetals, every crystal of over 24 atoms, and those with Pr, Nd or a noble gas.", "properties": {"work of separation": {"bar": "missed, with an error in a change of 1.18 J/m², against a bar of 0.45 and 1.44 for predicting no change", "least_change_taken_as_resolved": "1.45 J/m²"}, "contact potential": {"bar": "missed, with an error in a change of 0.41 eV, against a bar of 0.30 and 0.82 for predicting no change", "least_change_taken_as_resolved": "0.45 eV"}}}, "warnings": ["Nothing tests how far the two crystals would react in time, or whether this interface could be grown. Other faces, endings or oxygen contents can give very different values."], "caution": "Some of these results are doubtful; see the notes after them.", "substrate": {"formula": "NbN", "space_group": "P-6m2", "lattice_lengths_A": [2.948, 2.948, 2.873], "face": "(10-10)", "cells_in_the_ending": 1, "outer_planes_before_relaxing": "N, Nb at 0.9 Å, N at 2.6 Å", "on_the_relaxed_bare_face": "each element's outermost atom lies at a depth of 0.0 Å for N and 0.6 Å for Nb", "bare_work_function_eV": 5.65}, "film": {"formula": "TaO2", "space_group": "P4_2/mnm", "lattice_lengths_A": [4.948, 4.948, 2.853], "face": "(100)", "cells_in_the_ending": 1, "outer_planes_before_relaxing": "O, Ta at 1.1 Å, O at 2.1 Å, O at 2.5 Å", "on_the_relaxed_bare_face": "each element's outermost atom lies at a depth of 0.0 Å for O and 1.2 Å for Ta", "note": "The lattice lengths are the unstrained crystal's, and the bare levels the strained film's.", "bare_work_function_eV": 4.24}, "fit": "3 cells of TaO₂(100) on 5 of NbN(10-10), with [001] along [0001], in 42.3 Å² and 95 atoms; the film is strained by +0.7% and −0.7% in the plane and +0.1% along its normal", "values": {"work_of_separation_J_per_m2": 2.43, "shortest_distance_across_A": 2.04, "contact_potential_eV": -1.41}, "standard_errors": {}, "definitions": {"work_of_separation_J_per_m2": "The energy to part the interface into two relaxed slabs, with the film still strained.", "shortest_distance_across_A": "The shortest distance between an atom of the substrate and one of the film.", "contact_potential_eV": "The film's work function less the substrate's, on the bare faces that join."}, "search": ["the learned potential PET-MAD, with D3's dispersion, relaxed 32 placings, and has a work of separation of 2.26 J/m² for this one", "NbN ends, before relaxing and in one cell of its face, in N, Nb at 0.9 Å, N at 2.6 Å", "TaO₂ ends, before relaxing and in one cell of its face, in O, Ta at 1.1 Å, O at 2.1 Å, O at 2.5 Å"], "other_endings": [], "bonding": "shortest distance across 2.04 Å (Ta–N, the film's atom first); contacts within 1.17 times their covalent radii and 0.7 Å of both atoms' shortest: Ta–N 11.8 per nm² at 2.04–2.73 Å, O–Nb 4.7 per nm² at 2.10–2.49 Å", "structure": {"cell_A": [[2.873, 0.0, 0.0], [0.0, 14.74, 0.0], [0.0, 0.0, 38.4]], "symbols": "Nb N Nb N Nb N Nb N Nb N Nb N Nb N Nb N Nb N Nb N Nb N Nb N Nb N Nb N Nb N Nb N Nb N Nb N Nb N Nb N Nb N Nb N Nb N Nb N Nb N O Ta O O Ta O O Ta O O Ta O O Ta O O Ta O O Ta O O Ta O O Ta O O Ta O O Ta O O Ta O O Ta O O Ta O O Ta O", "substrate_atoms": 50, "positions_from_the_learned_potential_A": [[2.87, 2.95, 7.37], [1.43, 1.47, 8.21], [2.87, 1.47, 9.9], [1.43, 14.74, 10.76], [0.0, 2.95, 12.46], [1.44, 1.47, 13.31], [0.0, 1.46, 15.01], [1.43, 0.02, 15.91], [0.0, 0.02, 17.69], [1.44, 1.54, 18.41], [2.87, 5.89, 7.37], [1.43, 4.42, 8.21], [2.87, 4.42, 9.9], [1.43, 2.95, 10.76], [0.0, 5.9, 12.46], [1.44, 4.42, 13.31], [0.0, 4.42, 15.01], [1.44, 2.93, 15.8], [0.0, 2.9, 17.52], [1.44, 4.27, 18.31], [2.87, 8.84, 7.37], [1.43, 7.37, 8.21], [2.87, 7.37, 9.9], [1.43, 5.9, 10.76], [0.0, 8.84, 12.46], [1.44, 7.37, 13.31], [0.0, 7.37, 15.08], [1.44, 5.86, 15.89], [0.0, 5.79, 17.61], [1.44, 7.21, 18.32], [2.87, 11.79, 7.37], [1.43, 10.31, 8.21], [2.87, 10.32, 9.9], [1.43, 8.84, 10.76], [0.0, 11.79, 12.46], [1.44, 10.32, 13.31], [0.0, 10.31, 15.02], [1.43, 8.87, 15.96], [0.0, 8.94, 17.75], [1.44, 10.55, 18.38], [2.87, 14.74, 7.37], [1.43, 13.26, 8.21], [2.87, 13.27, 9.9], [1.43, 11.79, 10.76], [0.0, 14.74, 12.46], [1.44, 13.27, 13.31], [0.0, 13.29, 15.01], [1.44, 11.8, 15.79], [0.0, 11.82, 17.51], [1.44, 13.25, 18.17], [2.87, 7.04, 31.03], [1.44, 7.44, 29.79], [2.87, 3.77, 29.05], [1.44, 6.1, 28.44], [0.0, 4.96, 27.39], [1.44, 3.82, 26.41], [2.87, 6.32, 25.98], [1.44, 7.4, 24.92], [2.87, 3.71, 24.26], [1.44, 5.94, 23.54], [2.87, 4.84, 22.48], [1.44, 3.45, 22.25], [0.0, 6.54, 21.33], [1.44, 7.48, 20.29], [2.87, 4.31, 20.51], [2.87, 2.12, 31.03], [1.44, 2.53, 29.79], [2.87, 13.6, 29.05], [1.44, 1.19, 28.44], [0.0, 0.05, 27.39], [1.44, 13.65, 26.41], [2.87, 1.41, 25.98], [1.44, 2.49, 24.92], [0.0, 13.38, 24.13], [1.43, 1.01, 23.4], [2.87, 0.11, 22.16], [1.43, 13.43, 22.0], [0.0, 1.65, 20.95], [1.44, 2.93, 20.11], [2.87, 14.0, 20.15], [2.87, 11.95, 31.03], [1.44, 12.36, 29.79], [2.87, 8.68, 29.05], [1.44, 11.02, 28.44], [0.0, 9.88, 27.39], [1.44, 8.74, 26.41], [2.87, 11.24, 25.98], [1.44, 12.31, 24.92], [2.87, 8.53, 24.05], [1.44, 10.87, 23.58], [0.0, 9.99, 22.47], [1.44, 8.79, 21.88], [2.87, 11.31, 21.07], [1.44, 12.49, 20.08], [0.0, 8.79, 19.82]], "relaxed_positions_A": [[2.87, 2.95, 7.37], [1.43, 1.47, 8.21], [2.87, 1.47, 9.9], [1.43, 14.74, 10.76], [0.0, 2.95, 12.46], [1.44, 1.47, 13.31], [0.0, 1.45, 15.02], [1.44, 0.02, 15.94], [0.0, 0.03, 17.73], [1.44, 1.57, 18.42], [2.87, 5.89, 7.37], [1.43, 4.42, 8.21], [2.87, 4.42, 9.9], [1.43, 2.95, 10.76], [0.0, 5.9, 12.46], [1.44, 4.42, 13.31], [0.0, 4.42, 15.0], [1.44, 2.93, 15.81], [0.0, 2.91, 17.5], [1.44, 4.28, 18.29], [2.87, 8.84, 7.37], [1.43, 7.37, 8.21], [2.87, 7.37, 9.9], [1.43, 5.9, 10.76], [0.0, 8.84, 12.46], [1.44, 7.37, 13.31], [0.0, 7.38, 15.05], [1.44, 5.88, 15.89], [0.0, 5.82, 17.6], [1.44, 7.26, 18.22], [2.87, 11.79, 7.37], [1.43, 10.31, 8.21], [2.87, 10.32, 9.9], [1.43, 8.84, 10.76], [0.0, 11.79, 12.46], [1.44, 10.32, 13.31], [0.0, 10.31, 15.02], [1.44, 8.86, 15.92], [0.0, 8.9, 17.7], [1.44, 10.48, 18.32], [2.87, 14.74, 7.37], [1.43, 13.26, 8.21], [2.87, 13.27, 9.9], [1.43, 11.79, 10.76], [0.0, 14.74, 12.46], [1.44, 13.27, 13.31], [0.0, 13.29, 15.03], [1.44, 11.8, 15.81], [0.0, 11.78, 17.53], [1.44, 13.23, 18.19], [2.87, 7.02, 31.06], [1.44, 7.43, 29.82], [2.87, 3.76, 29.08], [1.44, 6.09, 28.47], [0.0, 4.95, 27.42], [1.44, 3.81, 26.44], [2.87, 6.31, 26.01], [1.44, 7.39, 24.95], [2.87, 3.62, 24.19], [1.44, 5.9, 23.62], [2.87, 4.93, 22.45], [1.44, 3.62, 22.18], [0.0, 6.71, 21.56], [1.44, 7.33, 20.27], [2.87, 4.54, 20.47], [2.87, 2.11, 31.06], [1.44, 2.52, 29.82], [2.87, 13.58, 29.08], [1.44, 1.18, 28.47], [0.0, 0.04, 27.42], [1.44, 13.64, 26.44], [2.87, 1.4, 26.01], [1.44, 2.47, 24.95], [0.0, 13.36, 24.12], [1.44, 1.08, 23.37], [2.87, 0.21, 22.11], [1.44, 13.58, 22.01], [0.0, 1.78, 21.01], [1.44, 3.04, 20.05], [2.87, 14.13, 20.14], [2.87, 11.94, 31.06], [1.44, 12.34, 29.82], [2.87, 8.67, 29.08], [1.44, 11.0, 28.47], [0.0, 9.86, 27.42], [1.44, 8.72, 26.44], [2.87, 11.22, 26.01], [1.44, 12.3, 24.95], [2.87, 8.47, 24.03], [1.44, 10.86, 23.62], [0.0, 9.97, 22.46], [1.44, 8.84, 21.76], [2.87, 11.36, 21.15], [1.44, 12.54, 20.11], [0.0, 8.66, 19.78]], "largest_force_eV_per_A": 0.075}, "notes_on_the_results": {"warnings": ["The joined cell has rearranged, moving an atom of O in TaO₂ by 1.8 Å, and another search could end elsewhere."]}, "run_times": ["structure search with the learned potential PET-MAD and D3 (95 atoms): 166 s on 16 vCPUs (AMD EPYC).", "r²SCAN+rVV10 relaxation of a slab in our DFT code, 3 runs (45 to 95 atoms): 25 to 558 s each on 16 vCPUs (AMD EPYC).", "r²SCAN+rVV10 single point of a slab in our DFT code, 3 runs (45 to 95 atoms): 24 to 126 s each on 16 vCPUs (AMD EPYC, Intel Xeon)."]}